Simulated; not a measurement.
{"formula": "Ba2Sr2Bi2O", "space_group": "I4/mmm", "property": "refractive index and optical absorption", "method": {"name": "r²SCAN+rVV10 by independent particles, moved to HSE06's gap, without excitons, local fields, phonons or spin–orbit coupling", "program": "dft", "known_error": "In our test on PbTe, whose gap spin–orbit coupling nearly closes, this method falsely made it a solar cell of 28% efficiency."}, "notes": ["If p, d or f levels of Bi form a band edge, spin–orbit coupling mixes them, which can shrink the spread between polarisations.", "The onsets share the error of HSE06's gap. In our tests on 56 compounds of Tl, Pb or Bi, HSE06 without spin–orbit coupling missed the measured gap by 0.5 eV on average, and was usually too wide.", "Coordinates of k are in the reciprocal axes of the conventional cell.", "The remaining notes are on the crystal's structure and ground state.", "The ground state's two gaps alone don't show whether spin–orbit coupling has inverted the bands.", "Without spin–orbit coupling, the gap in r²SCAN+rVV10 of a compound of Pb, Bi or Po can be far wider than the real one, as it is in PbTe and Bi₂Te₃.", "With spin–orbit coupling a gap in r²SCAN+rVV10 is usually too narrow, unless the bands are inverted, so it needn't be nearer the real one than the gap without."], "caution": "Some of these results are doubtful; see the notes after them.", "values": {"refractive_index_at_long_wavelengths": 2.92, "electronic_permittivity": 8.5, "refractive_index_at_589_nm": 3.4, "refractive_index_at_589_nm_by_polarisation": {"across c": 3.39, "along c": 3.45}, "birefringence_at_long_wavelengths": 0.191, "birefringence_at_589_nm": 0.054, "abbe_number": null, "onset_of_direct_absorption_at_1_per_μm_eV": 0.99, "onset_above_band_gap_eV": 0.02, "onset_of_direct_absorption_at_10_per_μm_eV": 2.23, "direct_absorption_at_589_nm_per_μm": 8.3, "efficiency_of_an_ideal_solar_cell_0.5_μm_thick_by_direct_absorption_percent": 30.0}, "structure": {"cell": {"a": 5.103, "c": 18.11}, "sites": [["Ba", "4e", 0, 0, 0.1662], ["Sr", "4c", 0, 0.5, 0], ["Bi", "4e", 0, 0, 0.3664], ["O", "2a", 0, 0, 0]], "relaxed_in": "r²SCAN+rVV10", "starting_structure": "a calculated one, made by putting other elements into a structure from the Materials Project or the Crystallography Open Database and relaxing it with the learned potential PET-OMat"}, "ground_state": {"method": "r²SCAN+rVV10", "program": "dft", "energy_above_hull_meV_per_atom": 0, "magnetic_order": "none"}, "notes_on_the_results": {"notes": ["Spin–orbit coupling takes much of HSE06's gap, so this spectrum, which lacks it, may be far from the real one.", "Every transition is moved up by 0.21 eV, which makes the least direct gap 0.97 eV, as in HSE06. That is also its band gap.", "The transition across r²SCAN+rVV10's least direct gap, at the zone-boundary point k = (0, 0, 1), is allowed: its Kane energy 2|p|²/m is 3.28 eV, as a mean over polarisations (4.9 across c and 0.00 along c). That is summed over the 2 transitions within about 0.03 eV of the lowest.", "Some polarisation reaches 1 per μm at 0.98 eV, and at 1.70 eV all of them do, a spread of 0.72 eV. By axis, it is first reached at 0.98 eV across c and 1.70 eV along c.", "Up to 8 eV, the mean ε₂, smoothed, has peaks of 12 at 2.7 eV and 11 at 4.5 eV.", "Light of 589 nm lies above the direct gap, so the index there is the real part of a complex one, which we haven't tested and which can change fast with the wavelength. The mean index rises by 0.7756 from 656 to 486 nm, for an Abbe number of 3.1, which doesn't count, since the crystal absorbs at or near those wavelengths.", "Sunlight (AM1.5G) offers 49.7 mA/cm² above the band gap of 0.97 eV, of which a film 500 nm thick on a mirror, with no reflection at its front, absorbs 47.7. With only the radiative loss of a perfect absorber with that gap, a film's efficiency would be 30.0%.", "Spin–orbit coupling, which is left out, narrows the least direct gap by 0.60 eV, and may move the onsets by as much. The absorption at 589 nm could then be much stronger. A solar cell's efficiency could be far from this one.", "Spin–orbit coupling may invert these bands, which would make this spectrum's edge false."]}, "run_times": {"this_property": ["HSE06 single point (7 atoms, 64 k-points): 8 s on 16 vCPUs (Intel Xeon).", "r²SCAN+rVV10 single point with independent-particle optics, 2 runs (7 atoms, 147 k-points): 24 s (1 k-point for the optics, 33 empty bands) and 1.9 min (61 empty bands) on 4 vCPUs (AMD EPYC).", "Together these used 11 vCPU-minutes."]}}